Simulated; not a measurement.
{"formula": "BaMg2V2O8", "space_group": "R-3", "property": "electronic permittivity and Born charges", "method": {"name": "HSE06 perturbation theory, with the ions held, on the structure from r²SCAN", "program": "dft", "known_error": "In our tests of HSE06 on 19 crystals without moments, the electronic permittivity was typically 2% from the measured one, and at worst 35% too low."}, "notes": ["The indices and the reflectance, at normal incidence, hold well below the gap and above the vibrations, and the polarisability is by Clausius and Mossotti's relation.", "Tensors have x along a and y in the plane of a and b, and a Born tensor is that of the atom at its site's listed position, with a row for each direction of the field. An element's sites are numbered in the structure's order.", "The structure's stability wasn't tested in HSE06.", "The remaining notes are on the crystal's structure and ground state.", "In our tests on thirteen oxides of pentavalent V, the gap in r²SCAN was from 13% narrower than the measured one to 30% wider, and more often wider."], "caution": "The crystal's structure or ground state is in some doubt; see the notes after the results.", "values": {"electronic_permittivity": 3.41, "refractive_index": 1.85, "principal_refractive_indices": [1.846, 1.846, 1.847], "birefringence": 0.0, "reflectance_below_the_gap": 0.088, "electronic_polarisability_Å3_per_formula_unit": 17.7, "electronic_permittivity_tensor": [[3.41, 0, 0], [0, 3.41, 0], [0, 0, 3.41]], "born_charges_e": [{"site": "Ba", "mean": 2.7, "tensor": [[2.79, 0.13, 0], [-0.13, 2.79, 0], [0, 0, 2.52]]}, {"site": "Mg", "mean": 2.47, "tensor": [[2.46, -0.02, 0], [0.02, 2.46, 0], [0, 0, 2.49]]}, {"site": "V", "mean": 3.65, "tensor": [[3.61, -0.07, 0], [0.07, 3.61, 0], [0, 0, 3.72]]}, {"site": "O1", "mean": -1.61, "tensor": [[-1.04, 0, 0], [0, -1.04, 0], [0, 0, -2.76]]}, {"site": "O2", "mean": -1.95, "tensor": [[-3.11, -0.13, -0.78], [-0.15, -1.17, 0.04], [-0.67, 0.06, -1.57]]}]}, "structure": {"cell": {"a": 5.075, "c": 22.386}, "sites": [["Ba", "3a", 0, 0, 0], ["Mg", "6c", 0, 0, 0.1715], ["V", "6c", 0, 0, 0.4242], ["O", "6c", 0, 0, 0.3501], ["O", "18f", -0.0002, 0.3483, 0.7806]], "relaxed_in": "r²SCAN", "starting_structure": "a calculated one from the Open Quantum Materials Database"}, "ground_state": {"method": "r²SCAN", "program": "dft", "energy_above_hull_meV_per_atom": 6, "magnetic_order": "none"}, "notes_on_the_results": {"notes": ["The remaining notes are on the crystal's structure and ground state.", "The crystal lies 6 meV per atom above another structure of this formula, a measured one (COD 2002354) in space group I4_1/acd."]}, "run_times": {"this_property": ["HSE06 single point (13 atoms, 25 k-points): 6 s on 16 vCPUs (Intel Xeon).", "HSE06 DFPT permittivity and Born charges with their ground state (13 atoms, 25 k-points, further k-points of its own for the field's response): 52 s on 16 vCPUs (Intel Xeon).", "Together these used 15 vCPU-minutes."]}}